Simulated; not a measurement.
{"formula": "IrPtSn2", "space_group": "Pmma", "property": "Mössbauer parameters", "of": {"nucleus": "119Sn"}, "method": {"name": "r²SCAN", "program": "dft", "known_error": "In our tests its isomer shifts missed 27 measured ones by 0.12 mm/s on average, and its splittings were typically a quarter off, and too large for tin(II)."}, "notes": ["The parameters are for atoms at rest. Velocities are for the γ ray of 23.87 keV. The splitting has the sign of eQVzz, for the excited level's tabulated quadrupole moment Q of −132 mb (Stone, IAEA, INDC(NDS)-0833, 2021). A site's number counts its element's sites in the structure's order.", "The isomer shift is against CaSnO₃ or SnO₂, from the density at the nucleus by a straight line that is fitted to the measured shifts of 27 sites. How well it ranks similar crystals hasn't been tested.", "Spin–orbit coupling is left out, which can move the gradients at and beside Pt, Ir and Sn. In our tests it moved some heavy elements' by next to nothing, and Bi's in Bi₂Se₃ by over half."], "structure": {"cell": {"a": 5.554, "b": 4.063, "c": 7.045}, "sites": [["Ir", "2a", 0, 0, 0], ["Pt", "2d", 0, 0.5, 0.5], ["Sn", "2e", 0.25, 0, 0.3259], ["Sn", "2f", 0.25, 0.5, 0.8413]], "relaxed_in": "r²SCAN", "starting_structure": "a guess, made by putting other elements into a known structure and scaling its cell"}, "values": {"sites": {"Sn1": {"isomer_shift_mm_per_s": 1.7, "quadrupole_splitting_mm_per_s": 0.72, "Vzz_1e21_V_per_m2": -8.61, "asymmetry": 0.21, "Vzz_axis": "along c"}, "Sn2": {"isomer_shift_mm_per_s": 1.62, "quadrupole_splitting_mm_per_s": 0.79, "Vzz_1e21_V_per_m2": -9.53, "asymmetry": 0.06, "Vzz_axis": "along b"}}, "mean_isomer_shift_mm_per_s": 1.66}, "ground_state": {"method": "r²SCAN", "program": "dft", "energy_above_hull_meV_per_atom": 7, "magnetic_order": "none"}, "notes_on_the_results": {"notes": ["By Löwdin's projections, Sn1's valence shell holds 1.47 s and 2.55 p electrons, of which the p orbital along the axis of Vzz holds 0.89 electrons, and the two across it 0.83 each on average; Sn2's valence shell holds 1.44 s and 2.56 p electrons, of which the p orbital along the axis of Vzz holds 0.89 electrons, and the two across it 0.83 each on average. These counts move charge from anions to cations, so they compare only between sites with like neighbours, and to about 0.03 electron. In our tests an imbalance of under 0.2 electron followed the gradient poorly. In a few test crystals an s electron was worth about +3.6 mm/s of shift, and a p electron −0.4.", "The remaining notes are on the crystal's structure and ground state.", "The crystal's relaxation began in space group Pmc2_1 with 8 atoms in the primitive cell, and ended within 0.03 Å of the higher symmetry of space group Pmma.", "The crystal lies 7 meV per atom above another structure of this formula, one from OQMD in space group P-3m1."]}, "run_times": {"this_property": ["r²SCAN single point with electric field gradients, 2 runs (8 atoms): 7 s (1,176 k-points) and 12 s (2,464 k-points) on 16 vCPUs (AMD EPYC).", "r²SCAN single point (8 atoms, 540 k-points): 45 s on 4 vCPUs (Intel Xeon).", "Together these used 8.1 vCPU-minutes."]}}